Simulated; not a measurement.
{"formula": "NiMoO4", "space_group": "P2/c", "property": "barrier to an ion's migration", "of": {"ion": "O", "charge": -2, "mechanism": "vacancy", "path": "the easiest"}, "method": {"name": "HSE06 in a supercell, on paths from nudged elastic bands in the learned potential PET-OMat", "program": "The DFT code, with UPET 0.3.1 and ASE 3.30 for the paths", "known_error": "In our tests on 21 barriers of charged defects in insulators, nearly all of them vacancies, HSE06 missed the measured one by 0.16 eV on average and was too low in 17, where r²SCAN missed by 0.13 eV; none of those tests was on a magnet."}, "notes": ["The barrier is the least energy, above the lowest form of one isolated vacancy, at which the hops that were found join into an endless path. The energy to make the vacancy, its binding to other defects, and zero-point motion are left out.", "The potential's own figures come from structures that the learned potential PET-OMat relaxed and DFT didn't. The potential was trained on PBE, and has no notion of charge.", "HSE06 samples the supercell's whole zone with one special k-point.", "To the potential this lattice is squeezed, with a mean pressure of 4.7 GPa, which can shift its own values. PET-OMat learned the oxides and fluorides of Mo and Ni with a Hubbard U. PET-OMat takes no spins as input, and learned mostly from parallel ones.", "An element's sites are numbered in the order in which the structure lists them.", "The search follows a limited number of forms and hops, and can miss a lower path.", "Fixed settings of the search for hops, unless a run says otherwise: BFGS relaxes the defect's forms to 0.015 eV/Å or for 150 steps, whichever comes first. Each hop is first relaxed halfway along, in up to 5 of the roomiest ways past the atoms in between. Only hops that may bear on a barrier, and a few more, get a band, by one of those ways. Another way gets one only if its middle lies below that band's top, so a lower way can be missed. A band starts with 5 to 9 images between its ends, and has springs of 1 eV/Å² and the improved tangent. FIRE moves it to 0.3 eV/Å or for 25 steps, and then, with its top image climbing and looser limits for the others, to 0.04 eV/Å or for 80 steps. A band that passes a resting place is split there. A top image that hasn't settled is then moved on its own, by BFGS. A hop is given up if its ends relax to other places, if over 0.12 eV/Å is left on its top image, or if an atom jumps over 2.2 Å between images. In a larger cell BFGS relaxes each form and saddle to 0.01 eV/Å or for 110 steps, with a saddle kept from moving along its band. Any band still running 120 minutes into the search is stopped, and so is any relaxation at 180 minutes.", "Fixed settings of DFT's correction of a hop: it takes up to 10 quasi-Newton steps, which start from the potential's force constants and move no atom over 0.2 Å. They end once the next is predicted to change the energy by under 0.02 eV, or 0.06 after the last that is allowed, and that change is added. A saddle whose first forces reach 0.15 eV/Å (rms) is also tested by a step off it, if any step is left. HSE06 takes its own such steps after the semilocal functional's, from that one's geometry and force constants wherever it has settled the cell.", "The remaining notes are on the crystal's structure and ground state.", "In our tests on oxides of divalent Mn or Ni, the gap in r²SCAN with a U was mostly too narrow, by up to 1.8 eV.", "r²SCAN+U can choose the wrong magnetic order, or give one to a crystal that really has none."], "caution": "Some of these results are doubtful; see the notes after them.", "values": {"barrier_eV": 1.05, "path_crosses_the_crystal": "along c", "hops_calculated_in_DFT": [{"between": "O2 and O1", "length_Å": 2.77, "saddle_above_the_lowest_form_eV": 0.73}, {"between": "O2 and O1", "length_Å": 2.79, "saddle_above_the_lowest_form_eV": 1.05}, {"between": "O2 and O2", "length_Å": 2.73, "direction": "in the bc plane", "saddle_above_the_lowest_form_eV": 1.07}, {"between": "O1 and O1", "length_Å": 2.83, "direction": "in the ac plane", "saddle_above_the_lowest_form_eV": 1.19}, {"between": "O2 and O1", "length_Å": 2.77, "saddle_above_the_lowest_form_eV": 1.3}, {"between": "O2 and O2", "length_Å": 2.72, "direction": "in the ac plane", "saddle_above_the_lowest_form_eV": 1.3}], "energy_above_the_lowest_form_eV": {"O2": 0.0, "O1": 0.32}, "neighbours_of_the_moving_ion": {"at_the_limiting_saddle": "1 Mo at 1.71 Å and 4 O at 2.45 to 2.58 Å", "nearest_other_atom_there": "Ni at 2.66 Å", "nearest_Mo_there_had_they_not_moved": "1.38 Å", "nearest_Mo_when_it_is_on_its_lattice_site": "1 at 1.79 Å"}, "by_the_learned_potential_alone": {"barrier_without_size_correction_eV": 1.04, "energies_along_the_limiting_hop_without_size_correction_eV": [0.02, 0.33, 0.71, 1.04, 0.72, 0.35, 0.13], "limiting_hop_bows_by_Å": 0.2}}, "structure": {"cell": {"a": 4.603, "b": 5.687, "c": 4.871, "beta": 90.77}, "sites": [["Ni", "2e", 0, 0.1611, 0.25], ["Mo", "2f", 0.5, 0.6862, 0.25], ["O", "4g", 0.2425, 0.122, 0.9056], ["O", "4g", 0.2798, 0.3922, 0.4341]], "relaxed_in": "r²SCAN+U (U = 2.4 eV on Ni and 2.7 eV on Mo)", "starting_structure": "a calculated one from the Materials Project"}, "ground_state": {"method": "r²SCAN+U", "program": "dft", "energy_above_hull_meV_per_atom": 0, "magnetic_order": "antiferromagnetic"}, "notes_on_the_results": {"notes": ["The supercell has 96 atoms and repeats every 10.8 Å, with the crystal's lattice held. The vacancy is made by removing O²⁻, against a uniform background charge, so no polaron goes with it. The lattice is r²SCAN+U's, and HSE06's own could give another barrier. The potential has no notion of charge, so its own energies may be those of another charge.", "As the potential relaxes it in this supercell, without DFT, the vacancy is lowest at O2. It is 0.10 eV higher at O1.", "The path also needs 1 other kind of hop, with a lower saddle, which this calculation left to the potential.", "The barrier isn't corrected for the strain between the defect and its periodic copies, which is often worth 0.1 eV. The potential's correction, from a cell of 288 atoms (13.3 Å), wasn't applied, since the potential misses HSE06's energy for a form or saddle here by over 0.2 eV. By a sum over point charges, the charge's interaction with its copies makes the barrier too high by about 0.5 eV divided by the static permittivity, which wasn't calculated.", "For comparison, r²SCAN+U by the DFT code puts the limiting saddle 1.05 eV above the same form of the vacancy, in the same supercell, where HSE06 has 1.05.", "The supercell's net moment is 0.0 μB with the vacancy at rest, and 0.0 at the saddle. Each was started from one pattern of spins, and other states of the spins or orbitals, which weren't searched, could shift the barrier.", "On the vacancy as r²SCAN+U had relaxed it, HSE06 found forces of 0.54 eV/Å (rms), and took 2 steps, which moved atoms by up to 0.14 Å. On the saddle as r²SCAN+U had relaxed it, HSE06 found forces of 0.54 eV/Å (rms), and took 1 step, which moved atoms by up to 0.05 Å.", "Of 21 candidate hops, the potential has a finished band for 14. With no correction for the cell's size, it has the limiting hop's top at 1.04 eV. The lowest hops that this calculation left to the potential are one from O2 to O2, of 2.45 Å, with its top at 0.33 eV; one from O1 to O1, of 2.80 Å along ⟨012⟩, at 1.76 eV; one from O1 to O1, of 2.68 Å in the ac plane, at 1.84 eV. Those with no finished band include one from O2 to O2, of 2.93 Å, whose roughly relaxed middle lies at 2.43 eV.", "HSE06's barrier was sought only for the easiest path. In the semilocal functional, the easiest path takes 1.05 eV, and joining hops into one network in all three directions takes 2.45 eV, by a calculation that rests partly on structures which only the potential relaxed.", "In the supercell the potential has 1.11 eV for the saddle that limits its own easiest path, and on the same structures, with no atom moved, a second potential, MACE-MPA-0, has 1.33 eV."]}, "run_times": {"this_property": ["PBEsol+U single point (24 atoms, 12 k-points, spin-polarised): 10 s on 4 vCPUs (AMD EPYC).", "HSE06 single point, 29 runs (spin-polarised): from 97 s (24 atoms, 12 k-points) to 28 min (95 atoms, 1 k-point, charged cell) on 16 vCPUs (AMD EPYC), summing to 8.6 h.", "r²SCAN+U single point (24 atoms, 12 k-points, spin-polarised): 12 s on 4 vCPUs (AMD EPYC).", "r²SCAN+U single point, 26 runs (95 atoms, 1 k-point, spin-polarised, charged cell): 22 to 51 s each on 16 vCPUs (AMD EPYC), summing to 13 min.", "The learned potential PET-OMat, relaxations and nudged elastic bands for a vacancy's hops, then single points of the smaller cell in MACE-MPA-0 (95 atoms, at least 14 paths, minima and saddles relaxed again with 287 atoms): 24 min on 16 vCPUs (AMD EPYC).", "The learned potential PET-OMat, finite-difference Hessian to precondition DFT's steps, 8 runs (95 atoms): 80 to 96 s each on 4 vCPUs (AMD EPYC), summing to 12 min.", "Together these used 149 vCPU-hours."]}}